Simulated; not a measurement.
{"formula": "Sc2Ta4In3C3", "space_group": "C2/c", "property": "Bader charges", "method": {"name": "r²SCAN, with Bader's analysis of the density", "program": "our DFT code", "known_error": "In our tests on over 100 crystals, our DFT code's and VASP's mean charges of an element differed by 0.01 e in the median, and by about 0.3 e at most, in perchlorates, where our DFT code's match a calculation with all the electrons."}, "notes": ["A Bader charge is not an oxidation state: in a salt it's usually smaller, and in an alloy it also counts how the atoms share the space.", "Our own script averages the atoms' charges, and gives any maximum of the density on a bond between two like atoms of a non-metal or metalloid to those atoms.", "Electrons between the atoms, as in an electride, count as an atom's unless the density has a maximum there.", "The values leave out spin–orbit coupling."], "structure": {"cell": {"a": 9.707, "b": 5.604, "c": 14.725, "beta": 102.8}, "sites": [["Sc", "8f", 0.048, 0.0793, 0.909], ["Ta", "8f", 0.1095, 0.4073, 0.0776], ["Ta", "8f", 0.2285, 0.4216, 0.4225], ["In", "4e", 0, 0.5585, 0.25], ["In", "8f", 0.1799, 0.0961, 0.2522], ["C", "4c", 0.25, 0.25, 0], ["C", "8f", 0.0858, 0.2571, 0.5]], "relaxed_in": "r²SCAN", "starting_structure": "a calculated one from the Open Quantum Materials Database"}, "values": {"mean_charges_e": {"Sc": 1.56, "Ta": 1.31, "In": -0.72, "C": -2.07}, "mean_basin_volumes_Å3": {"Sc": 10.4, "Ta": 15.2, "In": 25.1, "C": 12.8}}, "ground_state": {"method": "r²SCAN", "program": "our DFT code", "energy_above_hull_meV_per_atom": 24, "magnetic_order": "none"}, "run_times": {"this_property": ["Our DFT code, r²SCAN single point with Bader charges (24 atoms, 243 k-points): 45 s on 16 vCPUs (Intel Xeon)."]}}